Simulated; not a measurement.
{"formula": "PbScO2F", "space_group": "P4mm", "property": "orbital make-up of the electronic states", "method": {"name": "r²SCAN, with Löwdin's projections of the states", "program": "our DFT code", "known_error": "In our tests on 61 crystals, our DFT code and VASP agreed within 0.05 eV on a centre and 1 point on a share nine times in ten, but another choice of orbitals often changes a share by 10 to 60% of itself, and typically moves a centre by 0.1 eV, or by 0.3 for an early metal's d and 0.7 for a metal's p."}, "notes": ["Our DFT code projects the states on free atoms' orbitals, made orthogonal by Löwdin's method, and our own script averages over energy, so counts and shares are approximate.", "A shell's centre is the mean energy of the middle 80% of its filled states, over all its element's atoms, and its marks are the means around their 10% and 90% points. Its count includes its share of the bonds, so a formally empty shell has one too.", "What a shell has below the lowest energy that is counted, as in the 2s bands of N, O and F, is left out, so its count can be short.", "Energies are from the valence-band top, and states are counted down to −12 eV, or −17 for Pb 6s. A shell may have gaps between its marks, so its centre is a mean and needn't be a level. Weight in a distant band can pull a mark far out, and the centre too.", "The shares of the highest filled and the lowest empty state are means over any states that are degenerate with them. Those within 0.3 eV can differ, since a flatter band nearby can outweigh that state.", "The rest of the states lies in shells that aren't named, such as most elements' outer s, or in no orbital, as between the atoms. Most metals' empty p shells aren't projected on, so their neighbours' counts and shares take in part of that weight.", "The d shell of Sc is wide enough to take in part of the neighbours' states, so its weight in the filled states can be too high.", "These states are calculated without spin–orbit coupling, which would split Pb 6p.", "The remaining notes are on the crystal's structure and ground state.", "The gap in r²SCAN is typically 20 to 30% too narrow, by our tests.", "With spin–orbit coupling a gap in r²SCAN is usually too narrow, so it needn't be nearer the real one than the gap without."], "structure": {"cell": {"a": 4.093, "c": 4.358}, "sites": [["Pb", "1a", 0, 0, 0], ["Sc", "1b", 0.5, 0.5, 0.3793], ["O", "2c", 0.5, 0, 0.2984], ["F", "1b", 0.5, 0.5, 0.8444]], "relaxed_in": "r²SCAN", "starting_structure": "a calculated one from the Open Quantum Materials Database"}, "values": {"filled_shells": {"Pb 6s": {"electrons_per_atom": 1.8, "centre_eV": -5.44, "lower_mark_eV": -7.2, "upper_mark_eV": -0.6}, "Pb 6p": {"electrons_per_atom": 1.0, "centre_eV": -2.64, "lower_mark_eV": -4.8, "upper_mark_eV": -0.6}, "Sc 3d": {"electrons_per_atom": 1.1, "centre_eV": -3.16, "lower_mark_eV": -6.0, "upper_mark_eV": -1.3}, "O 2p": {"electrons_per_atom": 5.0, "centre_eV": -2.0, "lower_mark_eV": -4.0, "upper_mark_eV": -0.7}, "F 2p": {"electrons_per_atom": 5.6, "centre_eV": -4.61, "lower_mark_eV": -5.5, "upper_mark_eV": -3.1}}, "shares_within_0.3_eV_of_the_valence_band_top_percent": {"O 2p": 70, "Pb 6s": 19, "Pb 6p": 6, "Sc 3d": 2, "F 2p": 1, "the rest": 2}, "shares_within_0.3_eV_of_the_conduction_band_bottom_percent": {"Pb 6p": 78, "O 2p": 5, "Pb 6s": 1, "F 2p": 1, "Sc 3d": 1, "the rest": 14}, "shares_of_the_highest_filled_state_percent": {"O 2p": 74, "Pb 6s": 19, "Pb 6p": 3, "Sc 3d": 1, "F 2p": 1, "the rest": 2}, "shares_of_the_lowest_empty_state_percent": {"Pb 6p": 80, "O 2p": 3, "F 2p": 1, "Pb 6s": 1, "the rest": 15}}, "ground_state": {"method": "r²SCAN", "program": "our DFT code", "energy_above_hull_meV_per_atom": 29, "magnetic_order": "none"}, "run_times": {"this_property": ["Our DFT code, r²SCAN single point with density of states (5 atoms, 6×6×6 k-mesh, 2,548-point k-mesh for the density of states): 27 s on 4 vCPUs (Intel Xeon)."]}}